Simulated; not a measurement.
{"formula": "LiAg2CuCl6", "space_group": "P1", "property": "band gap", "method": {"name": "HSE06, without phonons or spin–orbit coupling", "program": "dft", "known_error": "In our tests on 44 magnetic insulators of 3d metals, HSE06 missed the measured gap, mostly an edge of absorption, by 0.7 eV on average, and was usually too wide."}, "notes": ["The least direct gap is taken within one spin.", "HSE06's band edges were sought on its k-mesh, at points where the ground state's bands lie at or near their edges, and where its own levels pointed to a narrower gap. So a place that symmetry doesn't fix is usually taken from those bands, and is only rough.", "HSE06 can hold up moments and open a false gap in a compound of more than divalent copper that is really a metal.", "Coordinates of k are in the reciprocal axes of the conventional cell.", "The remaining notes are on the crystal's structure and ground state.", "r²SCAN binds monovalent Cu in halides too weakly against divalent Cu and the metal, by 0.3 to 0.5 eV for each Cu atom in our tests against measurement. So it makes the real CuCl, CuBr and CuI unstable, and halides with less Cu too stable.", "Without a U, r²SCAN can turn an insulating oxide or halide with moments into a metal.", "r²SCAN can give a metal moments that are too large, or that the real one lacks, and can choose the wrong order."], "values": {"band_gap_eV": 0.76, "gap_type": "between opposite spins", "valence_top_at": "zone-boundary point k = (0.5, 0.5, 0)", "conduction_bottom_at": "zone-boundary point k = (0.5, 0, 0)", "least_direct_gap_eV": 0.97, "least_direct_gap_at": "near k = (0.34, 0.05, −0.13)", "sizes_of_the_largest_moments_within_atomic_spheres_μB": {"Cu": 0.66, "Ag": 0.37, "Cl": 0.14}}, "structure": {"cell": {"a": 6.374, "b": 6.416, "c": 6.778, "alpha": 69.23, "beta": 63.16, "gamma": 64.89}, "sites": [["Li", "1a", 0, 0, 0], ["Ag", "1a", 0.2604, 0.279, 0.1399], ["Ag", "1a", 0.775, 0.7968, 0.6034], ["Cu", "1a", 0.4495, 0.4693, 0.5642], ["Cl", "1a", 0.0954, 0.3734, 0.8042], ["Cl", "1a", 0.1608, 0.8779, 0.3212], ["Cl", "1a", 0.3765, 0.69, 0.8126], ["Cl", "1a", 0.5491, 0.2459, 0.3222], ["Cl", "1a", 0.6967, 0.0429, 0.8529], ["Cl", "1a", 0.8113, 0.5617, 0.354]], "relaxed_in": "r²SCAN", "starting_structure": "a calculated one from the Alexandria database"}, "ground_state": {"method": "r²SCAN", "program": "dft", "energy_above_hull_meV_per_atom": 42, "band_gap_eV": 0.0, "magnetic_order": "ferrimagnetic", "kind_of_order_is_decided_in_this_method": false}, "notes_on_the_results": {"notes": ["The valence top is in the spin of the positive moments, and the conduction bottom in the other.", "The structure was relaxed as a metal's, since r²SCAN leaves it no gap."]}, "run_times": {"this_property": ["HSE06 single point with band energies, 4 runs (10 atoms, 80 k-points, spin-polarised): from 78 s (bands at 9 k-points) to 2.6 min (bands at 14 k-points) on 16 vCPUs (Intel Xeon), summing to 8.2 min.", "PBEsol+U single point, 2 runs (10 atoms, 12 k-points, spin-polarised): 8 s each on 4 vCPUs (Intel Xeon).", "PBEsol+U search for the lowest filling of the orbitals (10 atoms, 12 k-points, spin-polarised, light settings): 10 s on 4 vCPUs (Intel Xeon).", "Together these used 2.2 vCPU-hours."]}}